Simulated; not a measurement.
{"formula": "Rb3NaCu2P2", "space_group": "Pm", "property": "electric field gradients and quadrupole couplings", "method": {"name": "r²SCAN+rVV10", "program": "dft", "known_error": "In our tests on 74 crystals, 83 quadrupole couplings of various elements lay typically 10% from the measured ones, and within 25% four times in five, though small ones can be far off."}, "notes": ["The gradients are for atoms at rest. Vzz is the tensor's principal value of largest size. A coupling is the size of eQVzz/h, for the isotope's tabulated quadrupole moment Q (Stone, IAEA, INDC(NDS)-0833, 2021). A site's number counts its element's sites in the structure's order.", "The remaining notes are on the crystal's structure and ground state.", "The gap in r²SCAN+rVV10 is typically 20 to 30% too narrow, by our tests."], "caution": "Some of these results are doubtful; see the notes after them.", "values": {"sites": {"Rb1": {"Vzz_1e21_V_per_m2": 3.83, "asymmetry": 0.91, "isotope": "87Rb", "quadrupole_coupling_size_MHz": 12.4, "highest_NQR_line_MHz": 6.99}, "Rb2": {"Vzz_1e21_V_per_m2": -2.24, "asymmetry": 0.38, "isotope": "87Rb", "quadrupole_coupling_size_MHz": 7.24, "highest_NQR_line_MHz": 3.71}, "Rb3": {"Vzz_1e21_V_per_m2": -5.32, "asymmetry": 0.09, "isotope": "87Rb", "quadrupole_coupling_size_MHz": 17.2, "highest_NQR_line_MHz": 8.59}, "Na": {"Vzz_1e21_V_per_m2": 1.25, "asymmetry": 0.23, "isotope": "23Na", "quadrupole_coupling_size_MHz": 3.14, "highest_NQR_line_MHz": 1.58}, "Cu": {"Vzz_1e21_V_per_m2": -10.1, "asymmetry": 0.06, "Vzz_axis": "towards a neighbouring P", "isotope": "63Cu", "quadrupole_coupling_size_MHz": 54.0, "highest_NQR_line_MHz": 27.0}, "P1": {"Vzz_1e21_V_per_m2": 1.43, "asymmetry": 0.77}, "P2": {"Vzz_1e21_V_per_m2": 2.67, "asymmetry": 0.38}}}, "structure": {"cell": {"a": 6.143, "b": 5.591, "c": 6.44, "beta": 105.22}, "sites": [["Rb", "1a", 0, 0, 0], ["Rb", "1a", 0.3583, 0, 0.6818], ["Rb", "1b", 0.0974, 0.5, 0.3683], ["Na", "1b", 0.7094, 0.5, 0.6546], ["Cu", "2c", 0.5647, 0.2406, 0.2073], ["P", "1a", 0.7828, 0, 0.4509], ["P", "1b", 0.3907, 0.5, 0.9592]], "relaxed_in": "r²SCAN+rVV10", "starting_structure": "a calculated one from the Open Quantum Materials Database"}, "ground_state": {"method": "r²SCAN+rVV10", "program": "dft", "energy_above_hull_meV_per_atom": 33, "magnetic_order": "none"}, "notes_on_the_results": {"notes": ["Among the atoms of Cu, Vzz lies along 2 different directions.", "By Löwdin's projections, Cu's d orbitals hold 9.79 electrons, and dxy + dx²−y² − (dxz + dyz)/2 − dz² is +0.15, with z along the axis of Vzz. These counts move charge from anions to cations, so they compare only between sites with like neighbours, and to about 0.03 electron. A positive imbalance makes Vzz more positive, but uneven p orbitals, which aren't counted, often outweigh it.", "Where the asymmetry is near 1, Vzz's sign and axis say little."]}, "run_times": {"this_property": ["r²SCAN+rVV10 single point with electric field gradients (8 atoms, 180 k-points): 17 s on 4 vCPUs (AMD EPYC).", "r²SCAN+rVV10 single point (8 atoms, 180 k-points): 30 s on 4 vCPUs (AMD EPYC).", "Together these used 3.1 vCPU-minutes."]}}